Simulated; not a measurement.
{"formula": "DyMnB4", "space_group": "Pbam", "property": "plasma frequency and Fermi velocity", "method": {"name": "r²SCAN", "program": "Our DFT code and BoltzTraP2 26.3.1", "known_error": "In our tests on 28 metals, its plasma frequencies missed the measured ones by 13% in the median and were mostly too high, most of all in the magnets Fe and FeSn, at 1.7 and 2.6 times the measured."}, "notes": ["BoltzTraP2 interpolated the bands from 2380 irreducible k-points. The sums over the Fermi surface are at 300 K, without spin–orbit coupling, averaged over magnetic domains. The plasma frequency is Drude's, unscreened. All electrons are taken to have one mean free path λ, which isn't calculated. Correlations that make electrons heavier are left out.", "These are the figures of the magnetic order that is given, and can change much with that order.", "The remaining notes are on the crystal's structure and ground state.", "Dy is calculated as trivalent, with its 4f electrons held in the core, so their moment and levels are left out. Its PAW file is pslibrary's, regenerated with an added f projector that was set by agreement with VASP.", "r²SCAN can give a metal moments that are too large, or that the real one lacks, and can choose the wrong order."], "values": {"plasma_frequency_eV": 1.69, "rms_fermi_velocity_1e5_m_per_s": 2.05, "resistivity_times_mean_free_path_1e-16_ohm_m2": 38.6, "lowest_plasma_frequency_eV": 1.36, "highest_plasma_frequency_eV": 1.92, "resistivity_times_mean_free_path_along_best_axis_1e-16_ohm_m2": 31.0, "resistivity_times_mean_free_path_along_worst_axis_1e-16_ohm_m2": 56.0}, "structure": {"cell": {"a": 5.936, "b": 11.504, "c": 3.4}, "sites": [["Dy", "4g", 0.127, 0.1507, 0], ["Mn", "4g", 0.1328, 0.4138, 0], ["B", "4h", 0.0236, 0.691, 0.5], ["B", "4h", 0.1123, 0.5466, 0.5], ["B", "4h", 0.1373, 0.9677, 0.5], ["B", "4h", 0.2157, 0.8149, 0.5]], "relaxed_in": "r²SCAN", "starting_structure": "a calculated one from the Materials Project"}, "ground_state": {"method": "r²SCAN", "program": "our DFT code", "energy_above_hull_meV_per_atom": 0, "magnetic_order_without_4f_moments": "antiferromagnetic"}, "notes_on_the_results": {"notes": ["The plasma frequency is 1.92 eV along c, 1.74 along b and 1.36 along a, with a root mean square of 1.69. On their own k-mesh, these sums have 0.25 states per eV and atom at the Fermi level.", "The resistivity times λ is 31.0 × 10⁻¹⁶ Ω m² along c, 36.0 along b and 56.0 along a, with a harmonic mean of 38.6."]}, "run_times": {"this_property": ["Our DFT code, r²SCAN single point with band energies, 17 runs (48 atoms, 240 k-points, spin-polarised): from 89 s (bands at 52 k-points) to 9.2 min (bands at 340 k-points) on 16 vCPUs, summing to 57 min.", "BoltzTraP2, band interpolation and Boltzmann transport, 5 runs (48 atoms): from 4 s (20 bands, 52 irreducible k-points) to 26 s (22 bands, 2,380 irreducible k-points) on 4 vCPUs, summing to 46 s.", "Together these used 15 vCPU-hours."]}}